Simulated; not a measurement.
{"step": "Sc(acac)3* → Sc(acac)2* + acac*", "abbreviations": {"acac": "acetylacetonate, C5H7O2"}, "face": "Al₃Sc(111)", "about": "Part of a network of reactions for the thermal atomic layer deposition of Al3Sc on itself. The slab was cut from the crystal at rev-vdW-DF2's lattice (a = 4.094 Å), and is 7.3 Å thick, with its lowest 50% of atoms held and Al and Sc outermost. In rev-vdW-DF2 it had the lowest surface energy of 9 endings of 5 low-index faces that aren't polar, each in its smallest cell, at chemical potentials midway between those of the film's equilibria with its two neighbouring solids. In rev-vdW-DF2's tests of this slab with Cl, CO and an adatom, a finer k-mesh than the energies' moved an energy of adsorption by up to 0.03 eV (2.3%), a wider cell (where the site was the same) by 0.04 eV (2.8%), and more held layers by 0.11 eV (7.6%), where the percentages are of those energies' mean size.", "method": "Plane-wave PAW DFT in our DFT code. rev-vdW-DF2 made the structures and vibrations, from starts that learned potentials proposed, and r²SCAN+rVV10, optB88-vdW and RPBE are single points on those structures. optB88-vdW is close kin to rev-vdW-DF2, so their agreement shows little, and RPBE has no dispersion, so it binds large fragments too weakly. A star marks what is adsorbed. Each fragment is alone in its cell on a clean face, where a film that grows is crowded and rough. Energies are electronic, with no zero-point energy unless they say so. The slab is Al84Sc28, with its lowest 56 atoms held, in a cell of 2.03 nm² by 27.5 Å, with a dipole correction. Its k-mesh is 2×2 shifted for structures and 2×2 shifted for energies, which are extrapolated from a Gaussian smearing of 0.2 eV. Each energy had a search for lower electronic states. rev-vdW-DF2's also tested for a magnet, and the other methods have spin only where it found one. Wavenumbers are with the slab held still, so by the reduced mass the stretch of a bond to one of its atoms is too low, by up to about half where that atom is much the lighter. Reactants and products are each at their lowest found, and apart, from runs that aren't among those timed here. For a metal complex that any cycle doses, a whole silane, H2, O2, O3 and N2O, that is only among the forms in which it lands from the gas. Free molecules and solids were relaxed in rev-vdW-DF2 too, in cells and meshes of their own, and each method has one cutoff for them and the slab. Atoms count as bonded within 1.22 times the sum of their covalent radii plus 0.1 Å, and hollows of different stacking aren't told apart.", "search": "The learned potential PET-MAD began 32 scans, and refined the lowest. Another learned potential climbed from 32 copies of the lowest tops. DFT tried 2 of the lowest paths, and a lower one may exist. Moves between sites and conformers are taken to be faster than the step. One calculator jumped between all these structures, which is the likely cause of any warning on its trajectory's energy.", "known_errors": ["Against 15 barriers of small molecules on Ru, Rh, Ir and NiAl, derived from measurements (three are those of functionals that match molecular beams, one of them RPBE), the mean absolute error was 0.41 eV (46% of the mean size) in rev-vdW-DF2, 0.50 (55%) in r²SCAN+rVV10, 0.35 (39%) in optB88-vdW and 0.16 (18%) in RPBE. On average rev-vdW-DF2 put the 7 from the gas 0.56 eV (77%) too low, the 5 splittings on the surface 0.29 eV (31%) too low and the 3 recombinations 0.28 eV (22%) too high. In rev-vdW-DF2, 29 differences between them of over 0.2 eV (0.87 on average) were 58% off, and 86% had the right sign. So rev-vdW-DF2 missed our pass mark (0.2 eV and 25%, with differences under 50% off and 85% right in sign). RPBE met it. Trends between faces are barely tested. No measured case had a halogen, a precursor or a large ligand, or was on Mo or a silicide.", "In all 26 whole reactions that were checked against tabulated enthalpies (of metal halides, carbonyls and RuO₄), all four methods put the way from the gaseous precursor to the film too far uphill, by a mean 1.6 to 1.9 eV a molecule (47% to 57% of the mean size). Their spread doesn't show this error, and how it's shared among the steps is unknown.", "A random 162 steps were searched again on PET-MAD alone, about three times as hard and from another seed. In rev-vdW-DF2 its top was over 0.1 eV lower (about 14% of a typical barrier) in 24, and that much higher in 11. Only 10 of the lower ones were converged saddles that lead to the products, and those were at most 0.5 eV lower.", "As a test of the program alone, VASP made r²SCAN+rVV10 single points on the same structures for 1099 steps of smaller fragments without spin. Its barriers differed from our DFT code's by a mean 0.004 eV (0.6% of their mean size), and by at most 0.03."], "outcome": "The top is a saddle that was converged on DFT's forces, with a negative curvature along its mode. DFT relaxations from its two sides gave the structures before and after it. Those could stop at 0.05 eV/Å, so either may be a shelf and no true minimum. It's the highest point of a path of several stages, not all of which DFT followed.", "top_above_the_reactants_eV": {"rev-vdW-DF2": 0.54, "r²SCAN+rVV10": 0.72, "optB88-vdW": 0.58, "RPBE": 0.24, "range": "0.48 eV, 92% of their mean size (0.18 eV without RPBE)"}, "top_above_the_free_molecule_eV": {"rev-vdW-DF2": -2.37, "r²SCAN+rVV10": -2.38, "optB88-vdW": -2.57, "RPBE": 0.96, "range": "3.53 eV, 171% of their mean size (0.20 eV without RPBE)", "signs": "differ, but only by RPBE's"}, "reaction_energy_eV": {"rev-vdW-DF2": 0.02, "r²SCAN+rVV10": 0.1, "optB88-vdW": 0.08, "RPBE": 0.12, "range": "0.10 eV, of values near zero (0.08 eV without RPBE)", "signs": "too near zero to tell"}, "rates": {"about": "By transition-state theory, at kT/h over the highest in free energy of the top and the two sides, with no tunnelling, diffusion or count of equivalent paths. Where two fragments meet, a constant is per site, and is to be multiplied by both coverages. The adsorbate's atoms vibrate harmonically on a rigid slab, with imaginary modes and those under 50 cm⁻¹ raised to that, which understates the entropy of what is loosely bound.", "°C": [200, 300, 400], "forward": {"rev-vdW-DF2_zero_point_change_to_the_top_eV": -0.02, "rev-vdW-DF2_prefactor_over_the_top_at_300_°C_per_s": "6.4e+12", "log10_rate_constant_per_s": {"rev-vdW-DF2": [7.2, 8.2, 8.9], "r²SCAN+rVV10": [5.3, 6.7, 7.6], "optB88-vdW": [6.9, 7.9, 8.7], "RPBE": [10.4, 10.9, 11.2], "range": [5.1, 4.2, 3.6], "range_without_RPBE": [1.9, 1.5, 1.3]}}, "backward": {"rev-vdW-DF2_zero_point_change_to_the_top_eV": 0.01, "rev-vdW-DF2_prefactor_over_the_top_at_300_°C_per_s": "5.7e+12", "log10_rate_constant_per_s": {"rev-vdW-DF2": [7.0, 8.0, 8.7], "r²SCAN+rVV10": [6.0, 7.2, 8.0], "optB88-vdW": [7.3, 8.3, 9.0], "RPBE": [11.3, 11.6, 11.8], "range": [5.3, 4.4, 3.8], "range_without_RPBE": [1.3, 1.1, 1.0]}}, "from_the_gas": {"about": "Of an ideal gas that is trapped at every collision, and then either leaves or takes this step, on 15 sites a nm².", "collisions_per_site_and_s_at_10_Pa": [4400.0, 4000.0, 3700.0], "log10_chance_per_collision": {"rev-vdW-DF2": [0.0, 0.0, 0.0], "r²SCAN+rVV10": [0.0, 0.0, 0.0], "optB88-vdW": [0.0, 0.0, 0.0], "RPBE": [-19.4, -17.7, -16.4], "range": [19.4, 17.7, 16.4], "range_without_RPBE": [0.0, 0.0, 0.0]}}}, "in_rev-vdW-DF2": {"apart": {"Sc(acac)3*": "Sc to 3 Al; C to 1 Sc (×2); O to 1 Al (×2); C to 1 Al and 1 Sc; C to 1 Al; O to 1 Al and 1 Sc; O to 1 Sc", "Sc(acac)2*": "Sc to 3 Al and 2 Sc; C to 1 Sc (×2); C to 1 Al and 1 Sc (×2); O to 1 Al and 1 Sc (×2)", "acac*": "O to 1 Al and 1 Sc (×2)"}, "along_the_path": {"before": {"eV_against_the_top_on_the_structures_mesh": -0.26, "parting_Sc1–O29_Å": 2.26, "bonded": "Sc to 3 Al and 1 Sc; O to 1 Sc (×2); O to 1 Al and 1 Sc; C to 1 Sc (×3); O to 1 Al (×2)"}, "top": {"eV_against_the_top_on_the_structures_mesh": 0.0, "parting_Sc1–O29_Å": 3.33, "bonded": "Sc to 3 Al and 1 Sc; O to 1 Sc (×2); O to 1 Al and 1 Sc; C to 1 Sc (×3); O to 1 Al (×2)"}, "after": {"eV_against_the_top_on_the_structures_mesh": -0.08, "parting_Sc1–O29_Å": 3.77, "bonded": "Sc to 3 Al and 1 Sc; O to 1 Sc; O to 1 Al and 1 Sc (×2); C to 1 Sc (×2); O to 1 Al (×2); C to 1 Al and 1 Sc"}}, "at_the_top": {"bonds_to_the_slab_Å": {"Sc1–Al(s)": [2.8, 2.94, 3.17], "Sc1–Sc(s)": [3.49], "O7–Sc(s)": [2.31], "O21–Al(s)": [1.96], "O21–Sc(s)": [2.17], "O29–Sc(s)": [2.12], "C34–Sc(s)": [2.79], "O35–Al(s)": [1.94], "C36–Sc(s)": [2.43], "C38–Sc(s)": [2.56], "O43–Al(s)": [1.91]}, "own_bonds_Å": {"C2–C6": 1.49, "Sc1–O7": 2.19, "C6–O7": 1.31, "C6–C8": 1.41, "C8–C10": 1.4, "C10–C11": 1.5, "Sc1–O15": 2.0, "C10–O15": 1.3, "C16–C20": 1.49, "C20–O21": 1.33, "C20–C22": 1.39, "C22–C24": 1.4, "C24–C25": 1.5, "C24–O29": 1.31, "C30–C34": 1.5, "Sc1–O35": 2.14, "C34–O35": 1.39, "C34–C36": 1.38, "C36–C38": 1.45, "C38–C39": 1.52, "Sc1–O43": 2.04, "C38–O43": 1.44}, "bader_charge_e": -2.63, "bader_charges_e": {"Sc1": 1.81, "C2": -0.01, "C6": 0.67, "O7": -1.24, "C8": -0.04, "C10": 0.69, "C11": 0.02, "O15": -1.2, "C16": 0.01, "C20": 0.6, "O21": -1.37, "C22": -0.03, "C24": 0.68, "C25": 0.01, "O29": -1.27, "C30": 0.03, "C34": 0.39, "O35": -1.35, "C36": -0.17, "C38": 0.08, "C39": 0.02, "O43": -1.32}, "work_function_eV": {"clean": 4.43, "with_it": 3.19}, "d_band_centre_of_the_bonded_atoms_when_clean_eV": 1.96, "largest_move_of_a_slab_atom_Å": 0.32, "wavenumbers_cm-1": "48i 41 52 59 67 73 77 88 105 115 122 126 130 141 146 159 164 169 177 183 185 200 201 211 212 222 227 237 243 246 253 261 266 282 311 342 360 391 405 422 428 436 441 475 486 505 519 541 561 601 620 632 641 649 791 792 796 802 835 908 909 918 934 937 991 991 992 993 999 1003 1007 1008 1009 1009 1014 1039 1148 1158 1175 1186 1250 1258 1274 1305 1324 1340 1342 1345 1349 1350 1355 1357 1385 1395 1405 1407 1408 1411 1417 1418 1421 1422 1431 1443 1454 1517 1517 1522 2854 2884 2890 2895 2901 2902 2941 2950 2953 2957 2969 2988 3003 3021 3034 3035 3040 3047 3054 3097 3107", "structure_Å": "Sc1 0.00 0.00 2.19; C2 -4.27 0.95 3.27; H3 -4.32 1.89 2.70; H4 -4.85 0.21 2.68; H5 -4.76 1.08 4.25; C6 -2.86 0.49 3.40; O7 -2.14 0.45 2.30; C8 -2.38 0.10 4.67; H9 -3.10 0.18 5.49; C10 -1.12 -0.39 4.99; C11 -0.77 -0.82 6.38; H12 0.09 -0.23 6.75; H13 -1.62 -0.69 7.08; H14 -0.46 -1.87 6.38; O15 -0.16 -0.51 4.11; C16 3.90 -5.39 3.38; H17 4.78 -4.73 3.34; H18 3.69 -5.64 4.43; H19 4.17 -6.31 2.83; C20 2.73 -4.72 2.73; O21 2.89 -4.37 1.46; C22 1.54 -4.50 3.41; H23 1.49 -4.88 4.43; C24 0.39 -3.87 2.91; C25 -0.91 -3.91 3.66; H26 -1.62 -4.55 3.11; H27 -1.36 -2.91 3.69; H28 -0.79 -4.30 4.68; O29 0.35 -3.28 1.74; C30 4.13 0.65 3.05; H31 4.65 -0.17 2.53; H32 4.84 1.47 3.21; H33 3.80 0.26 4.03; C34 2.92 1.10 2.28; O35 2.11 0.06 1.86; C36 2.46 2.41 2.34; H37 3.16 3.13 2.78; C38 1.19 2.96 1.90; C39 0.64 4.00 2.87; H40 0.43 3.51 3.85; H41 -0.29 4.45 2.51; H42 1.37 4.81 3.03; O43 0.19 1.96 1.65; Sc(s) -2.70 0.65 0.07; Al(s) 2.22 -0.36 -0.04; Al(s) -0.49 -1.14 -0.31; Al(s) -0.02 1.67 -0.23; Sc(s) 1.67 -3.22 0.07; Al(s) 4.03 -5.03 0.01; Sc(s) 2.81 2.63 -0.05"}}, "notes": ["Whatever has over nine atoms other than H is in a wider cell than the rest. Each energy is taken against its own cell's clean slab.", "In RPBE the reactant lies above the free molecule at this structure, so that method's rates here mean little."], "run_times": ["a search for a fragment's poses with the learned potential PET-MAD (155 atoms): 2,924 s on 16 vCPUs (AMD EPYC).", "a search for a step's saddles with the learned potential PET-MAD (155 atoms): 4,273 s on 16 vCPUs (AMD EPYC).", "rev-vdW-DF2 search for a saddle and its ends in our DFT code, with the learned potential PET-MAD choosing the steps (155 atoms): 2,599 s on 16 vCPUs (Intel Xeon).", "rev-vdW-DF2 relaxation of a slab in our DFT code (112 atoms): 53 s on 16 vCPUs (AMD EPYC).", "rev-vdW-DF2 single point on a slab in our DFT code, with a search for lower electronic states, 3 runs (112 to 155 atoms): 47 to 405 s each on 16 vCPUs (AMD EPYC).", "r²SCAN+rVV10 single point on a slab in our DFT code, with a search for lower electronic states, 2 runs (112 to 155 atoms): 136 to 153 s each on 16 vCPUs (AMD EPYC).", "optB88-vdW single point on a slab in our DFT code, with a search for lower electronic states, 2 runs (112 to 155 atoms): 37 to 199 s each on 16 vCPUs (AMD EPYC, Intel Xeon).", "RPBE single point on a slab in our DFT code, with a search for lower electronic states, 2 runs (112 to 155 atoms): 37 to 68 s each on 16 vCPUs (AMD EPYC, Intel Xeon).", "searches for saddles and their ends with a learned potential, and not DFT (155 atoms): 31 s on one shared H100.", "rev-vdW-DF2 force constants of an adsorbate by finite differences in our DFT code, 8 runs (155 atoms): 957 to 2,624 s each on 16 vCPUs (AMD EPYC, Intel Xeon)."]}